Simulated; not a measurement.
{"formula": "Li4Al3Ge3O12I", "space_group": "P-43n", "property": "lattice thermal conductivity", "of": {"temperature_K": 300}, "method": {"name": "the phonons' Boltzmann equation with three-phonon, four-phonon and isotope scattering, and wave-like tunnelling between branches, on forces from r²SCAN", "program": "The DFT code, phono3py 4.13 and FourPhonon 1.3, with our own scripts for the force constants", "known_error": "In our test of r²SCAN near 300 K on 44 crystals that are bonded in three dimensions, it lay typically 13% above single crystals' measured values and 50% above polycrystals', and one in ten was off by a factor of 2."}, "notes": ["The crystal is taken as perfectly ordered, and any mixing of its elements on one kind of site, as in a solid solution, would usually lower the conductivity, and greatly if their masses differ widely.", "The conductivity is a mean over directions, for the perfect lattice as it is at 0 K, whether or not that survives to this temperature.", "The force constants were fitted to the forces in 32 randomly displaced supercells, with Born charges found by perturbation theory with r²SCAN.", "The strongest bonds set the cubic forces' share, which says little of a loosely held atom.", "The carriers' medians are weighted by the heat that each mode carries, and that of the free path needn't be the product of the other two. These medians follow whichever modes still carry the heat, so more scattering can raise them.", "Branches are counted from the lowest at each wavevector.", "The phonons' mesh has 125 wavevectors, and a listed mode's share of the heat is that of all its equivalent wavevectors together. The modes nearest Γ also stand for the longer waves that the mesh misses, so their shares, and those of the lowest frequencies, depend on the mesh.", "Tunnelling between branches is in the conductivity, and is left out of the shares of the heat and of the medians.", "Wavevectors q are in the reciprocal axes of the conventional cell.", "The values leave out spin–orbit coupling.", "The remaining notes are on the crystal's structure and ground state.", "The gap in r²SCAN is typically 20 to 30% too narrow, by our tests.", "With spin–orbit coupling a gap in r²SCAN is usually too narrow, so it needn't be nearer the real one than the gap without."], "caution": "The crystal's structure or ground state is in some doubt; see the notes after the results.", "structure": {"cell": {"a": 8.725}, "sites": [["Li", "8e", 0.1897, 0.1897, 0.1897], ["Al", "6c", 0.25, 0.5, 0], ["Ge", "6d", 0.25, 0, 0.5], ["O", "24i", 0.0926, 0.3602, 0.6404], ["I", "2a", 0, 0, 0]], "relaxed_in": "r²SCAN", "starting_structure": "a calculated one from the Materials Project"}, "values": {"conductivity_W_per_m_K": 6.4, "isotopically_pure_conductivity_W_per_m_K": 6.5, "conductivity_in_100_nm_grains_W_per_m_K": 3.4, "frequency_below_which_heat_is_carried_in_100_nm_grains_cm-1": {"50%": 79, "90%": 167}, "percent_of_heat_by_the_lowest_three_branches_in_100_nm_grains": 36, "lattice_thermal_diffusivity_mm2_per_s": 3.2, "isochoric_heat_capacity_MJ_per_m3_K": 2.02, "heat_carriers": {"median_free_path_nm": 100, "median_speed_km_per_s": 2.6, "median_lifetime_ps": 31, "percent_of_heat_capacity_that_carries_half_the_heat": 0.48}, "frequency_below_which_heat_is_carried_cm-1": {"50%": 36, "90%": 121}, "percent_of_heat_by_frequency_cm-1": {"0 to 40": 54, "40 to 60": 11, "60 to 80": 8, "80 to 100": 11, "100 to 120": 5, "120 to 140": 4, "140 to 160": 1, "160 to 180": 1, "over 180": 4}, "percent_of_heat_by_branch": {"1": 31, "2": 27, "3": 5, "4": 1, "5": 0, "6": 0, "7 to 138": 35}, "modes_that_carry_the_most_heat": [{"branch": 1, "at": "q = (1/5, 0, 0)", "equivalent_wavevectors": 6, "frequency_cm-1": 26, "speed_km_per_s": 3.2, "lifetime_ps": 150, "percent_of_heat": 14.5}, {"branch": 2, "at": "q = (1/5, 0, 0)", "equivalent_wavevectors": 6, "frequency_cm-1": 26, "speed_km_per_s": 3.2, "lifetime_ps": 150, "percent_of_heat": 14.5}, {"branch": 1, "at": "q = (1/5, 1/5, 0)", "equivalent_wavevectors": 12, "frequency_cm-1": 27, "speed_km_per_s": 2.4, "lifetime_ps": 94, "percent_of_heat": 8.5}, {"branch": 2, "at": "q = (1/5, 1/5, 0)", "equivalent_wavevectors": 12, "frequency_cm-1": 35, "speed_km_per_s": 2.6, "lifetime_ps": 52, "percent_of_heat": 5.7}, {"branch": 3, "at": "q = (1/5, 0, 0)", "equivalent_wavevectors": 6, "frequency_cm-1": 38, "speed_km_per_s": 4.7, "lifetime_ps": 23, "percent_of_heat": 4.8}, {"branch": 1, "at": "q = (2/5, 1/5, 0)", "equivalent_wavevectors": 24, "frequency_cm-1": 44, "speed_km_per_s": 2.1, "lifetime_ps": 30, "percent_of_heat": 3.2}, {"branch": 1, "at": "q = (1/5, 1/5, 1/5)", "equivalent_wavevectors": 8, "frequency_cm-1": 36, "speed_km_per_s": 2.4, "lifetime_ps": 57, "percent_of_heat": 3.2}, {"branch": 2, "at": "q = (1/5, 1/5, 1/5)", "equivalent_wavevectors": 8, "frequency_cm-1": 36, "speed_km_per_s": 2.4, "lifetime_ps": 57, "percent_of_heat": 3.2}], "heat_capacity_weighted_anharmonic_linewidth_percent_of_frequency": 1.4, "cubic_forces_at_classical_thermal_displacements_percent_of_harmonic": 16, "four_phonon_percent_of_heat_carrying_phonons_scattering": 6, "tunnelling_percent_of_conductivity": 9}, "ground_state": {"method": "r²SCAN", "program": "dft", "energy_above_hull_meV_per_atom": 0, "magnetic_order": "none"}, "notes_on_the_results": {"notes": ["The conductivity would be 6% higher without four-phonon scattering, and unchanged in the relaxation-time approximation.", "Our own correction for the longest sound waves, which phono3py's mesh samples poorly, gives 19% of the conductivity.", "The grains' walls are taken to scatter every phonon. The conductivity in grains includes 0.55 W/(m K) of tunnelling, which was calculated again with the walls' scattering added to the modes' widths.", "Tunnelling isn't calculated again for the mean values without four-phonon scattering and with one isotope of each element, but is held at 0.57 W/(m K).", "By the fitted force constants, the lowest optical mode at Γ is 54 cm⁻¹, with 97% of its kinetic energy on I; and the lowest mode of the waves that double the cell, at M, is 49 cm⁻¹, with 84% of its kinetic energy on I. A mode can be low because its atoms are heavy, so these shares needn't show which atom is held most loosely.", "A separate calculation of its harmonic spectrum, by frozen waves, found no imaginary mode at its own wavevectors.", "The remaining notes are on the crystal's structure and ground state.", "The competing phase LiI in space group P6_3mc has its ions in tetrahedra, and isn't the usual form, which is rock salt.", "The ground state's band edges weren't searched for again with spin–orbit coupling, so its gap with that may be too wide."]}, "run_times": {"this_property": ["Drawing of randomly displaced supercells: 4 s on 4 vCPUs (AMD EPYC).", "r²SCAN single point, 36 runs: from 10 s (138 atoms, 1 k-point) to 45 s (230 atoms, 4 k-points) on 16 vCPUs (AMD EPYC), summing to 12 min.", "r²SCAN DFPT permittivity and Born charges with their ground state (46 atoms, 3×3×3 k-mesh, further k-points of its own for the field's response): 27 s on 16 vCPUs (AMD EPYC).", "phono3py and FourPhonon, phonon Boltzmann transport with three-phonon scattering and randomly sampled four-phonon processes, after a fit of force constants to given forces (46 atoms, 125 three-phonon q-points): 3.5 min on 16 vCPUs (AMD EPYC).", "Together these used 4.3 vCPU-hours."]}}